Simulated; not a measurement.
{"formula": "Na2PtSe2", "space_group": "Cmc2_1", "property": "spin–orbit splittings at the band edges", "method": {"name": "r²SCAN with spin–orbit coupling", "program": "dft", "known_error": "In our tests on 11 semiconductors with no atom heavier than tellurium, r²SCAN's split-off energies were typically 5% under the measured ones (in Carrier and Wei, arXiv:cond-mat/0403409), while its gaps are usually too narrow, and its spin splittings have had only one test against measurement (Sakano et al., arXiv:1205.3005)."}, "notes": ["The bands, and so the gap, were made self-consistent with spin–orbit coupling, with no atom moved.", "Coordinates of k are in the reciprocal axes of the conventional cell.", "The remaining notes are on the crystal's structure and ground state.", "The gap in r²SCAN is typically 20 to 30% too narrow, by our tests."], "structure": {"cell": {"a": 3.709, "b": 10.743, "c": 11.309}, "sites": [["Na", "4a", 0, 0.0619, 0], ["Na", "4a", 0, 0.3255, 0.2285], ["Pt", "4a", 0, 0.3632, 0.8819], ["Se", "4a", 0, 0.051, 0.2609], ["Se", "4a", 0, 0.2225, 0.5029]], "relaxed_in": "r²SCAN", "starting_structure": "a calculated one from the Materials Project"}, "values": {"r²SCAN_gap_without_the_coupling_eV": 1.15, "r²SCAN_gap_with_the_coupling_eV": 1.12, "valence_top_at": "near k = (0, 0.94, 0)", "conduction_bottom_at": "near k = (0.24, 0, 0)", "valence_spin_splitting_meV": 8, "valence_spin_splitting_coefficient_α_eV_Å": 0.12, "conduction_spin_splitting_meV": 13}, "ground_state": {"method": "r²SCAN", "program": "dft", "energy_above_hull_meV_per_atom": 0, "magnetic_order": "none"}, "notes_on_the_results": {"notes": ["Without the coupling, neither edge is a threefold level that lies clear of the other bands, so no split-off energy is given.", "Spins at the valence edge: the band's two branches lie 8.5 meV apart. The edge lies 0.037 Å⁻¹ from the zone-boundary point k = (0, 1, 0), where time reversal makes them meet, and 2.6 meV higher than the band there. Near that point they part by 2αk, with a linear coefficient α of 0.12 eV Å along [0 1 0], 0.07 along [1 0 0], and next to nothing at right angles to both. The spins turn the opposite way to k as k goes round the point, in Dresselhaus's pattern. Their component along any one axis makes up at most 79% of their squared length, with each direction of k weighted by its splitting squared.", "Spins at the conduction edge: the band's two branches lie 13 meV apart, with their spins along [0 1 0]. The edge is a valley away from the k-points at which time reversal makes them meet, so it has no Rashba coefficient.", "The remaining notes are on the crystal's structure and ground state.", "An estimate puts this formula's other structure higher. It rests on a stored DFT result in the DFT code's r²SCAN+rVV10, shifted by a fit to the scale of the DFT code's r²SCAN. Only the shift depends on a structure that a learned potential relaxed."]}, "run_times": {"this_property": ["r²SCAN+SOC single point with band energies (10 atoms, 48 k-points, with a search for the band edges): 6.7 min on 16 vCPUs (AMD EPYC)."]}}